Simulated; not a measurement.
{"formula": "CsLiFe2I8", "space_group": "P-3", "property": "magnetic ground state among collinear orders", "method": {"name": "r²SCAN+U+rVV10 (U = 2.5 eV on Fe)", "program": "dft", "known_error": "On oxides and halides with a U in our tests, it told rightly whether a magnet has a net moment or is an antiferromagnet in 158 of 184, missed measured ordered moments by 0.3 μB on average, and gave an order to 10 of 11 that really have none. Its competing phases and elements may have used any of our builds. Put on one zero, their energies agreed within 0.13 meV per atom in nine of ten, but about one magnetic run in fifty ended in another state."}, "notes": ["The moments are spins alone, and a site's is that within a sphere whose radius is about 0.4 of its atom's shortest bond.", "A label such as I1 counts that element's sites, in the structure's order.", "The values with spin–orbit coupling rest on a further run, with no atom moved and the spins started along c. All the others leave it out.", "In our tests on five chlorides and bromides, the gap in r²SCAN with a U was up to 1.5 eV too narrow.", "With spin–orbit coupling a gap in r²SCAN+U+rVV10 is usually too narrow, so it needn't be nearer the real one than the gap without."], "caution": "Some of these results are doubtful; see the notes after them.", "structure": {"cell": {"a": 7.228, "c": 10.267}, "sites": [["Cs", "1a", 0, 0, 0], ["Li", "1b", 0, 0, 0.5], ["Fe", "2d", "1/3", "2/3", 0.2529], ["I", "2d", "1/3", "2/3", 0.0043], ["I", "6g", -0.0048, 0.3288, 0.3286]], "relaxed_in": "r²SCAN+U+rVV10 (U = 2.5 eV on Fe)", "starting_structure": "a calculated one from the Alexandria database"}, "values": {"magnetic_order": "antiferromagnetic", "kind_of_order_is_decided_in_this_method": true, "net_moment_μB_per_formula_unit": 0.0, "site_moments_μB": {"Fe": [3.82, -3.82], "I1": [0.13, -0.13], "I2": [0.11, -0.11]}, "with_spin_orbit": {"sizes_of_spin_moments_μB": {"Fe": 3.8}}, "without_it_on_the_same_k_points": {"sizes_of_spin_moments_μB": {"Fe": 3.82}}, "list_of_orders": [{"order": "the ground state's order (spins opposed in 2/3 of the Fe–Fe pairs at 6.57 Å and 2/3 at 6.67 Å)", "energy_meV_per_magnetic_atom": -15.2}, {"order": "spins opposed in 1/3 of the Fe–Fe pairs at 6.57 Å and 2/3 at 6.67 Å", "energy_meV_per_magnetic_atom": -14.0}, {"order": "spins opposed in 2/3 of the Fe–Fe pairs at 6.57 Å and 1/3 at 6.67 Å", "energy_meV_per_magnetic_atom": -13.5}, {"order": "spins opposed in 1/3 of the Fe–Fe pairs at 6.57 Å and 1/3 at 6.67 Å", "energy_meV_per_magnetic_atom": -12.2}, {"order": "spins opposed in all of the Fe–Fe pairs at 6.57 Å and all at 6.67 Å", "energy_meV_per_magnetic_atom": -10.2}, {"order": "parallel spins", "energy_meV_per_magnetic_atom": 0}]}, "ground_state": {"method": "r²SCAN+U+rVV10", "program": "dft", "energy_above_hull_meV_per_atom": 42}, "notes_on_the_results": {"notes": ["By their coarse meshes of k-points, the list's energies can be several meV off.", "Spins are opposed in 2/3 of the Fe–Fe pairs at 6.57 Å and in 2/3 at 6.66 Å. The spins form alternating (110) layers, 3.6 Å apart. With its spins parallel, the net moment is 10.00 μB per formula unit, which counts the spin outside the spheres too.", "This is the lowest state found from nine collinear starts. The list's distances and energies, per Fe, are from rougher runs with fewer k-points, on the structure relaxed from parallel spins. With the two compared states relaxed and with the full k-points, this state lies 14.6 meV per Fe below parallel spins. The list leaves out further states, from −7.2 up.", "The ground state's band edges weren't searched for again with spin–orbit coupling, so its gap with that may be too wide."]}}